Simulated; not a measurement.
{"formula": "WO3", "space_group": "P2_1/c", "property": "point defect", "of": {"defect": "C on O's site", "site": ["O", "4e", 0.2238, 0.0355, 0.5055]}, "method": {"name": "r²SCAN supercell at one k-point, searched from several starting structures in PBEsol, relaxed in VASP, given its energies by single points in our DFT code, corrected for its size, and set against HSE06's band edges, with VASP's changes of energy in a larger supercell of 128 atoms", "program": "VASP 6.6.1 for the supercells' structures, with our DFT code for their energies, our DFT code for the band edges and the permittivity, and pydefect 0.10.1 for the correction", "known_error": "Twenty-four acceptors' levels were 0.26 eV from measured ones on average, and mostly too deep; formation energies were 0.5 eV off for Schottky and Frenkel pairs, nearly all in halides, and a like calculation of neutral oxygen vacancies was 0.8 eV off; those tests had no larger supercell, with which 21 acceptors' error fell from 0.22 to 0.16 eV. All those tests but the oxygen vacancies' had VASP's energies for the supercells, and not our DFT code's. The cells weren't relaxed again in our DFT code, which would usually change the energies only slightly."}, "notes": ["The remaining notes are on the crystal's structure and ground state.", "The gap in r²SCAN is typically 20 to 30% too narrow, by our tests."], "caution": "Some of these results are doubtful; see the notes after them.", "structure": {"cell": {"a": 7.341, "b": 7.554, "c": 10.603, "beta": 133.12}, "sites": [["W", "4e", 0.0331, 0.0301, 0.2807], ["W", "4e", 0.4688, 0.5255, 0.7168], ["O", "4e", 0.0229, 0.2406, 0.7353], ["O", "4e", 0.2134, 0.0106, 0.9951], ["O", "4e", 0.2238, 0.0355, 0.5055], ["O", "4e", 0.2787, 0.5339, 0.2787], ["O", "4e", 0.2801, 0.5336, 0.7807], ["O", "4e", 0.5026, 0.7405, 0.2206]], "relaxed_in": "r²SCAN", "starting_structure": "a measured one from the Crystallography Open Database"}, "values": {"host_band_gap_eV": 2.9, "stable_charges": null, "transition_levels": [{"charges": "+4/+3", "above_valence_band_eV": null, "below_conduction_band_eV": null}, {"charges": "+3/+2", "above_valence_band_eV": null, "below_conduction_band_eV": null}, {"charges": "+2/+1", "above_valence_band_eV": null, "below_conduction_band_eV": null}, {"charges": "+1/0", "above_valence_band_eV": null, "below_conduction_band_eV": null}], "formation_energy_with_fermi_level_at_valence_band_top_eV": {"+4": -7.79, "+3": null, "+2": null, "+1": null, "0": null}, "formation_energy_with_fermi_level_in_mid_gap_eV": null, "growth_for_these_energies": {"favours_the_defect": "most", "chemical_potentials_from_elements_at_0_K_eV": {"C": 0.0, "O": -2.29}, "in_equilibrium_with": ["elemental C", "solid W₉O₂₆ (structure by analogy)"]}}, "ground_state": {"method": "r²SCAN", "program": "our DFT code", "energy_above_hull_meV_per_atom": 0, "magnetic_order": "none"}, "notes_on_the_results": {"notes": ["Charges from +4 to −2 were calculated, in a supercell of 64 atoms whose images lie 10.5 Å apart. There, at one mean-value k-point, away from Γ, VASP relaxed 152 defect structures with PBEsol, and then, with r²SCAN, the best at each charge that the defect held. A relaxation stops, often at its first step in the second functional, once it is predicted to gain under 4 meV more in the first or 8 meV in the second, and that gain is counted. One that runs out of steps may have up to 50 meV left. The size correction (after Kumagai and Oba) uses a static permittivity of 11 to over 200 by axis. Each of three sites of O had its own search through the charges. The numbers here are for the site O3, on which the defect costs least in r²SCAN, to within 0.05 eV, at a charge of +4. Of the six sites that O has, only three were calculated.", "Aligned by the mean electrostatic potential, HSE06's valence-band top lies 0.67 eV below r²SCAN's, and its conduction-band bottom 0.30 eV above r²SCAN's, whose gap is 1.93 eV with the supercell's settings. These values leave out spin–orbit coupling, which narrows the ground state's gap by 0.08 eV. Unless it is said below, a deep level stays put while those edges move, so its depth changes by that edge's shift.", "The formation energies and levels are from single points in our DFT code with r²SCAN, at the same k-point, on the structures that VASP relaxed: the perfect cell's and the defect's at charges of +4, +3, +2, +1, 0, −1 and −2. The elements' energies are our DFT code's too, as the chemical potentials are. The structures, the spins, the orbitals that decide which states count, the band masses and the changes in the larger supercell are VASP's. So are r²SCAN's own gap and band edges above. Any other structure's energy is VASP's, plus the two codes' difference at the nearest of those charges.", "With r²SCAN, VASP also relaxed the states that are stable or nearly so in a larger supercell, of 128 atoms whose images lie 13.0 Å apart, and corrected them likewise. That changed their energies by +0.66 eV at +4. The results include those changes, while the structures and the energy of any state that wasn't run there are the first cell's. Counting from the valence-band top, the first cell alone gave (+4/+3) shallow, about 0.068 eV from the conduction-band bottom by a hydrogen-like model; (+3/+2) shallow, about 0.038 eV from the conduction-band bottom by a hydrogen-like model; (+2/+1) shallow, about 0.017 eV from the conduction-band bottom by a hydrogen-like model; (+1/0) shallow, under 0.01 eV from the conduction-band bottom by a hydrogen-like model. Not all of that is settled. A still larger cell might move the formation energy by up to as much again, either way.", "Not every state passed its checks in the larger supercell: at a charge of +3, a carrier spread further into the band's own states there. So that cell gives no settled energy at a charge of +3. Any figure for that charge is only rough, and takes its change from the nearest states that passed, as +0.66 eV at +3. That leaves the list of stable charges and the levels (+4/+3), (+3/+2), (+2/+1) and (+1/0) unsettled.", "The structure changes from the first supercell to the larger, by about 0.3 Å at a charge of +4. So the energy at such a charge is that of the new form, while any structure that is described for it is the first cell's, which a larger crystal may not have.", "At so high a charge as +4, a cell of twice the volume isn't known to be more accurate than the first, so what rests on its change there is less sure.", "The level (+4/+3) isn't settled, and came out shallow: a hydrogen-like model with a calculated band mass of 0.44 free-electron masses binds it by roughly 0.068 eV. The level (+3/+2) isn't settled, and came out shallow: a hydrogen-like model with a calculated band mass of 0.44 free-electron masses binds it by roughly 0.038 eV. The level (+2/+1) isn't settled, and came out shallow: a hydrogen-like model with a calculated band mass of 0.44 free-electron masses binds it by roughly 0.017 eV. The level (+1/0) isn't settled, and came out shallow: a hydrogen-like model with a calculated band mass of 0.44 free-electron masses binds it by under 0.01 eV.", "At a charge of +4, it has 2 O at 1.25 to 1.28 Å, where O had 1 W at 1.76 Å, and lies 1.6 Å off the site, and one O atom has moved 1.0 Å towards the defect's site.", "At a charge of +4, +2 and 0 at least one starting structure didn't settle, or rearranged the whole cell, and is left out.", "The levels on the other sites are only for information, and are from r²SCAN's energies in the first supercell, counted from HSE06's valence-band top. On O1 it costs 0.07 eV more in mid-gap, and has (+4/+3) shallow, about 0.068 eV from the conduction-band bottom by a hydrogen-like model; (+3/+2) shallow, about 0.038 eV from the conduction-band bottom by a hydrogen-like model; (+2/+1) shallow, about 0.017 eV from the conduction-band bottom by a hydrogen-like model; (+1/0) shallow, under 0.01 eV from the conduction-band bottom by a hydrogen-like model. On O5 it costs 0.61 eV more in mid-gap, and has (+4/+3) shallow, about 0.068 eV from the conduction-band bottom by a hydrogen-like model; (+3/+2) shallow, about 0.038 eV from the conduction-band bottom by a hydrogen-like model; (+2/+1) shallow, about 0.017 eV from the conduction-band bottom by a hydrogen-like model; (+1/0) shallow, under 0.01 eV from the conduction-band bottom by a hydrogen-like model.", "This method gives each carrier all of its band edge's move from r²SCAN to HSE06, or none of it, though a carrier may really take a part. Carriers in a wide orbital are given all of it, which raises the calculated state by 0.3 eV at a charge of −1 and 0.6 eV at −2, and may be too much. So the energy at a charge of −1 or −2 turns on that, and isn't settled.", "These numbers aren't settled, and are only for information. The charges that came out stable are +4, +3, +2, +1 and 0. With the Fermi level at the valence-band top, the formation energy came out at −4.96 eV at a charge of +3, −2.09 eV at +2, 0.79 eV at +1, 3.69 eV at 0, 7.55 eV at −1 and 10.62 eV at −2. Counted from the valence-band top, the runs put the level (+4/+3) at 2.83 eV, the level (+3/+2) at 2.86 eV, the level (+2/+1) at 2.88 eV and the level (+1/0) at 2.90 eV. In mid-gap the formation energy came out at −1.98 eV.", "O₂ is taken as no richer than at 1000 K and 1 bar, and all else is at 0 K. With the Fermi level less than 1.95 eV above the valence-band top its energy is below zero, so it would form until it had pushed the Fermi level back.", "No charge more positive than +4 was calculated, though it may reach one, so a level may be missing, and the formation energy too high. Only the nearest neighbours are listed, so longer bonds may be left out. An element's sites are numbered in the order in which the structure lists them. In such a compound of W, HSE06's gap may be too wide as well as too narrow, and the levels' depths err with it. The edges' error also passes into the formation energies of charged states, and of those with a shallow or localised carrier."]}, "run_times": {"this_property": ["Our DFT code, HSE06 single point with band energies (32 atoms, 3×3×3 k-mesh, bands at 6 k-points): 4.5 min on 16 vCPUs (AMD EPYC).", "Our DFT code, r²SCAN single point with band energies (32 atoms, 54 k-points, bands at 4 k-points): 7 s on 16 vCPUs (AMD EPYC).", "Our DFT code, r²SCAN DFPT Γ-point phonons, permittivity and Born charges with their ground state (32 atoms, 36 k-points, 36-point k-mesh for the density and further k-points of its own for the field's response): 10 s on one H100 GPU.", "Our DFT code, r²SCAN DFPT Γ-point phonons with their ground state (32 atoms, 128 k-points): 2.9 min on 16 vCPUs (AMD EPYC).", "pydefect, finite-size charge corrections, 147 runs: 2 to 6 s each on 4 vCPUs, summing to 6.8 min.", "Our DFT code, r²SCAN single point, 8 runs (64 atoms, 1 k-point): from 28 s to 1.7 min (spin-polarised, charged cell) on 4 vCPUs (Intel Xeon), summing to 7.4 min.", "Its runs, timed or not, include those on the perfect crystal, and any on an element, but not those behind its hull of competing phases."]}}